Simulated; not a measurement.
{"formula": "Nd(HCO2)3", "space_group": "R3m", "property": "electric field gradients and quadrupole couplings", "method": {"name": "r²SCAN", "program": "our DFT code", "known_error": "In our tests on 74 crystals, 83 quadrupole couplings of various elements lay typically 10% from the measured ones, and within 25% four times in five, though small ones can be far off."}, "notes": ["The gradients are for atoms at rest. Vzz is the tensor's principal value of largest size. A coupling is the size of eQVzz/h, for the isotope's tabulated quadrupole moment Q (Stone, IAEA, INDC(NDS)-0833, 2021). A site's number counts its element's sites in the structure's order.", "Our tests had no ²H. Where water or a CH₃, NH₃ or NH₄ group turns, a measured coupling is an average, and can be far smaller.", "Any hyperfine field from the 4f moments of Nd is left out.", "The remaining notes are on the crystal's structure and ground state.", "Nd is calculated as trivalent, with its 4f electrons held in the core, so their moment and levels are left out. Its PAW file is pslibrary's, regenerated with an added f projector that was set by agreement with VASP.", "The gap in r²SCAN is usually too narrow, but the 4f levels that are left out, above all Pr's and Tb's, can really lie inside a wide gap, and make the real one narrower still."], "caution": "Some of these results are doubtful; see the notes after them.", "values": {"sites": {"Nd": {"Vzz_1e21_V_per_m2": null}, "H": {"Vzz_1e21_V_per_m2": 2.39, "asymmetry": 0.06, "isotope": "2H", "quadrupole_coupling_size_MHz": 0.165, "highest_NQR_line_MHz": 0.127}, "C": {"Vzz_1e21_V_per_m2": 4.48, "asymmetry": 0.61}, "O1": {"Vzz_1e21_V_per_m2": -12.5, "asymmetry": 0.47, "Vzz_axis": "at 85° to its shortest bond (to C)", "isotope": "17O", "quadrupole_coupling_size_MHz": 7.71, "highest_NQR_line_MHz": 2.23}, "O2": {"Vzz_1e21_V_per_m2": -10.5, "asymmetry": 0.85, "Vzz_axis": "at 89° to its shortest bond (to C)", "isotope": "17O", "quadrupole_coupling_size_MHz": 6.48, "highest_NQR_line_MHz": 1.76}}}, "structure": {"cell": {"a": 10.588, "c": 4.082}, "sites": [["Nd", "3a", 0, 0, 0], ["H", "9b", 0.1613, 0.8387, 0.4634], ["C", "9b", 0.1802, 0.8198, 0.2082], ["O", "9b", 0.1339, 0.8661, 0.983], ["O", "9b", 0.2485, 0.7515, 0.1628]], "relaxed_in": "r²SCAN", "starting_structure": "a measured one from the Crystallography Open Database"}, "ground_state": {"method": "r²SCAN", "program": "our DFT code", "energy_above_hull_meV_per_atom": 122, "magnetic_order_without_4f_moments": "none"}, "notes_on_the_results": {"notes": ["In 10²¹ V/m², Vzz comes out as −2.96 (asymmetry 0.00) at Nd. That isn't given as a value, since the 4f electrons are frozen as a round shell, which leaves out their own gradient.", "By Löwdin's projections, O1's p orbital along the axis of Vzz holds 1.80 electrons, and the two across it 1.51 each on average; O2's p orbital along the axis of Vzz holds 1.79 electrons, and the two across it 1.52 each on average. These counts move charge from anions to cations, so they compare only between sites with like neighbours, and to about 0.03 electron. In our tests such counts followed large changes of a gradient, but not always those of about 10%.", "Where the asymmetry is near 1, Vzz's sign and axis say little."]}, "run_times": {"this_property": ["Our DFT code, r²SCAN single point with electric field gradients (13 atoms, 320 k-points): 10 s on 4 vCPUs (AMD EPYC).", "Our DFT code, r²SCAN single point (13 atoms, 320 k-points): 21 s on 4 vCPUs (AMD EPYC).", "Together these used 2.1 vCPU-minutes."]}}